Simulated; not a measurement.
{"formula": "CaV2O(PO4)2", "space_group": "Pnma", "property": "Bader charges", "method": {"name": "r²SCAN+U (U = 1 eV on V), with Bader's analysis of the density", "program": "our DFT code", "known_error": "In our tests on over 100 crystals, our DFT code's and VASP's mean charges of an element differed by 0.01 e in the median, and by about 0.3 e at most, in perchlorates, where our DFT code's match a calculation with all the electrons."}, "notes": ["Sites are numbered by element in the order of the structure's list, and are given only where an element's atoms differ by 0.05 e or more.", "A Bader charge is not an oxidation state: in a salt it's usually smaller, and in an alloy it also counts how the atoms share the space.", "Our own script averages the atoms' charges, and gives any maximum of the density on a bond between two like atoms of a non-metal or metalloid to those atoms.", "The remaining notes are on the crystal's structure and ground state.", "In our tests on oxides, the gap in r²SCAN with a U missed measured ones by 0.5 eV on average, and was about as often too wide as too narrow.", "r²SCAN+U can choose the wrong magnetic order, or give one to a crystal that really has none."], "caution": "The crystal's structure or ground state is in some doubt; see the notes after the results.", "values": {"mean_charges_e": {"Ca": 1.68, "V": 2.01, "P": 3.89, "O": -1.5}, "charges_of_unlike_sites_e": {"O1": -1.51, "O2": -1.24, "O3": -1.54, "O4": -1.53, "O5": -1.52, "O6": -1.53, "O7": -1.55}, "mean_basin_volumes_Å3": {"Ca": 12.4, "V": 8.3, "P": 2.7, "O": 14.9}}, "structure": {"cell": {"a": 14.141, "b": 6.485, "c": 7.335}, "sites": [["Ca", "4c", 0.2192, 0.25, 0.1137], ["V", "4a", 0, 0, 0], ["V", "4c", 0.1189, 0.25, 0.6494], ["P", "4c", 0.3095, 0.25, 0.6143], ["P", "4c", 0.4314, 0.25, 0.1391], ["O", "4c", 0.0074, 0.25, 0.505], ["O", "4c", 0.0567, 0.25, 0.8775], ["O", "4c", 0.2357, 0.25, 0.4596], ["O", "4c", 0.2486, 0.25, 0.7883], ["O", "4c", 0.4816, 0.25, 0.3271], ["O", "8d", 0.1281, 0.5549, 0.1092], ["O", "8d", 0.1347, 0.5636, 0.6294]], "relaxed_in": "r²SCAN+U (U = 1 eV on V)", "starting_structure": "a measured one from the Crystallography Open Database"}, "ground_state": {"method": "r²SCAN+U", "program": "our DFT code", "energy_above_hull_meV_per_atom": 0, "magnetic_order": "ferromagnetic", "kind_of_order_is_decided_in_this_method": false}, "notes_on_the_results": {"notes": ["The remaining notes are on the crystal's structure and ground state.", "The magnetic order is undecided, since the lowest states are too close to rank with confidence."]}, "run_times": {"this_property": ["Our DFT code, r²SCAN+U single point with Bader charges (56 atoms, 64 k-points, spin-polarised): 2.2 min on 16 vCPUs (AMD EPYC)."]}}